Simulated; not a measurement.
{"formula": "Bi12SiO20", "space_group": "I23", "property": "relaxed structure and ground state", "method": {"name": "RPBE", "program": "dft", "in_general": "The crystal is relaxed with density functional theory in a plane-wave PAW code, using RPBE, a GGA functional, with spin. DFT starts from a learned potential's guess (PET-MAD or PET-OMat) where that lies near the starting structure, and from the starting structure too where the guess goes far. A few collinear magnetic orders are tried wherever a moment survives, and the relaxation keeps the starting symmetry unless such an order lowers it. All this is at 0 K, for perfectly ordered crystals, without zero-point energy, spin–orbit coupling, a Hubbard U or long-range dispersion forces.", "caveats": ["Spin–orbit coupling, which is left out, may narrow this gap. In our tests on 266 insulators with bismuth, pooled over methods from PBE and r²SCAN to hybrids and G₀W₀, it took 0.45 eV off the gap in the median, and up to 1.7."]}, "values": {"volume_Å3_per_atom": 17.31, "density_g_per_cm3": 8.3, "formation_energy_eV_per_atom": -1.21, "band_gap_eV": 2.5, "least_direct_gap_eV": 2.73, "magnetic_order": "none"}, "structure": {"cell": {"a": 10.454}, "sites": [["Bi", "24f", 0.0186, 0.1787, 0.3164], ["Si", "2a", 0, 0, 0], ["O", "8c", 0.1975, 0.1975, 0.1975], ["O", "8c", 0.4071, 0.4071, 0.4071], ["O", "24f", 0.0127, 0.3677, 0.7441]], "relaxed_in": "RPBE", "starting_structure": "a measured one from the Crystallography Open Database", "before_relaxation": {"space_group": "I23", "cell": {"a": 10.104}, "sites": [["Bi", "24f", 0.0159, 0.1757, 0.3173], ["Si", "2a", 0, 0, 0], ["O", "8c", 0.1965, 0.1965, 0.1965], ["O", "8c", 0.406, 0.406, 0.406], ["O", "24f", 0.0147, 0.3655, 0.7528]]}}, "measured": ["Measured at an unlisted temperature: a = 10.104 Å (Appl. Phys. A 74, S1016, 2002; COD 1533225). The relaxed volume is 10.8% larger. In the measured cell, the relaxed fractional coordinates put every atom within 0.10 Å of its measured place."], "notes_on_the_results": {"notes": ["Relaxed Bi₁₂SiO₂₀: space group I23, 33 atoms in the primitive cell, 17.31 Å³ per atom, 8.30 g/cm³", "Neighbours: Bi has 5 O (3 at 2.10 to 2.25 and 2 at 2.68 to 2.76 Å) [1 more O at 3.23 Å]. Si has 4 O at 1.68 Å [SiO₄ tetrahedron]. O1 has 3 Bi at 2.25 Å. O2 has 1 Si at 1.68 Å and 3 Bi at 2.76 Å. O3 has 3 Bi (1 at 2.10, 1 at 2.25 and 1 at 2.68 Å, the nearest two 122° apart). The shortest Bi–Bi distance is 3.76 Å and Bi–Si 3.80 Å.", "Formation energy: −1.210 eV per atom, from rhombohedral Bi (space group R-3m), Si (space group Fd-3m) and O₂ molecules.", "Magnetism: no moments survive from a start with parallel spins.", "Band gap (RPBE): 2.50 eV, indirect, from Γ to a point near k = (0.8, 0, 0). The least direct gap is 2.73 eV, at a point near k = (0.53, 0, 0). Spin–orbit coupling, which is left out, may narrow this gap. In our tests on 266 insulators with bismuth, pooled over methods from PBE and r²SCAN to hybrids and G₀W₀, it took 0.45 eV off the gap in the median, and up to 1.7. Here k is in the reciprocal axes of the conventional cell."]}, "run_times": {"this_calculation": ["The learned potential PET-MAD, first guess at the structure, which DFT may not use (33 atoms): 16 s on 4 vCPUs (AMD EPYC).", "RPBE single point (33 atoms, 3×3×3 k-mesh, spin-polarised): 53 s on 4 vCPUs (Intel Xeon).", "RPBE relaxation (33 atoms, 3×3×3 k-mesh, 13 steps): 3.8 min on 4 vCPUs (Intel Xeon).", "RPBE relaxation (33 atoms, 4×4×4 k-mesh, 2 steps): 11 s on 16 vCPUs (AMD EPYC).", "RPBE single point with band energies, 3 runs (33 atoms, 3×3×3 k-mesh): from 19 s (bands at 19 k-points) to 36 s (bands at 25 k-points) on 16 vCPUs, summing to 82 s.", "Together these used 45 vCPU-minutes."]}}